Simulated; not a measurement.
{"formula": "CaIrAs", "space_group": "P2_13", "property": "Bader charges", "method": {"name": "r²SCAN, with Bader's analysis of the density", "program": "our DFT code", "known_error": "In our tests on over 100 crystals, our DFT code's and VASP's mean charges of an element differed by 0.01 e in the median, and by about 0.3 e at most, in perchlorates, where our DFT code's match a calculation with all the electrons."}, "notes": ["A Bader charge is not an oxidation state: in a salt it's usually smaller, and in an alloy it also counts how the atoms share the space.", "Our own script averages the atoms' charges, and gives any maximum of the density on a bond between two like atoms of a non-metal or metalloid to those atoms.", "Electrons between the atoms, as in an electride, count as an atom's unless the density has a maximum there.", "The values leave out spin–orbit coupling."], "values": {"mean_charges_e": {"Ca": 1.44, "Ir": -1.08, "As": -0.36}, "mean_basin_volumes_Å3": {"Ca": 14.4, "Ir": 28.6, "As": 21.9}}, "structure": {"cell": {"a": 6.38}, "sites": [["Ca", "4a", 0.1131, 0.1131, 0.1131], ["Ir", "4a", 0.4246, 0.4246, 0.4246], ["As", "4a", 0.8247, 0.8247, 0.8247]], "relaxed_in": "r²SCAN", "starting_structure": "a calculated one from the Alexandria database"}, "ground_state": {"method": "r²SCAN", "program": "our DFT code", "energy_above_hull_meV_per_atom": 34, "magnetic_order": "none"}, "run_times": {"this_property": ["Our DFT code, r²SCAN single point with Bader charges (12 atoms, 432 k-points): 52 s on 4 vCPUs (Intel Xeon)."]}}